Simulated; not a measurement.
{"formula": "AlP3O9", "space_group": "Cc", "property": "orbital make-up of the electronic states", "method": {"name": "r²SCAN, with Löwdin's projections of the states", "program": "our DFT code", "known_error": "In our tests on 61 crystals, our DFT code and VASP agreed within 0.05 eV on a centre and 1 point on a share nine times in ten, but another choice of orbitals often changes a share by 10 to 60% of itself, and typically moves a centre by 0.1 eV, or by 0.3 for an early metal's d and 0.7 for a metal's p."}, "notes": ["Our DFT code projects the states on free atoms' orbitals, made orthogonal by Löwdin's method, and our own script averages over energy, so counts and shares are approximate.", "A shell's centre is the mean energy of the middle 80% of its filled states, over all its element's atoms, and its marks are the means around their 10% and 90% points. Its count includes its share of the bonds, so a formally empty shell has one too.", "Energies are from the valence-band top, and states are counted down to −12 eV. A shell may have gaps between its marks, so its centre is a mean and needn't be a level. Weight in a distant band can pull a mark far out, and the centre too.", "The shares of the highest filled and the lowest empty state are means over any states that are degenerate with them. Those within 0.3 eV can differ, since a flatter band nearby can outweigh that state.", "The remaining notes are on the crystal's structure and ground state.", "A crystal with this formula and space group has been made, but this one began from another, predicted structure, and needn't have the same arrangement of atoms.", "The gap in r²SCAN is typically 20 to 30% too narrow, by our tests."], "caution": "Some of these results are doubtful; see the notes after them.", "values": {"filled_shells": {"Al 3p": {"electrons_per_atom": 0.8, "centre_eV": -5.55, "lower_mark_eV": -7.2, "upper_mark_eV": -2.8}, "P 3p": {"electrons_per_atom": 1.1, "centre_eV": -6.06, "lower_mark_eV": -10.5, "upper_mark_eV": -2.0}, "O 2p": {"electrons_per_atom": 5.1, "centre_eV": -3.1, "lower_mark_eV": -7.8, "upper_mark_eV": -0.6}}, "shares_within_0.3_eV_of_the_valence_band_top_percent": {"O 2p": 97, "P 3p": 1, "the rest": 2}, "shares_within_0.3_eV_of_the_conduction_band_bottom_percent": {"O 2p": 5, "Al 3p": 3, "P 3p": 2, "the rest": 89}, "shares_of_the_highest_filled_state_percent": {"O 2p": 98, "P 3p": 1, "the rest": 2}, "shares_of_the_lowest_empty_state_percent": {"O 2p": 5, "the rest": 95}}, "structure": {"cell": {"a": 12.877, "b": 6.328, "c": 9.251, "beta": 126.28}, "sites": [["Al", "4a", 0, 0.2403, 0], ["P", "4a", 0.133, 0.1017, 0.8203], ["P", "4a", 0.2439, 0.4596, 0.7402], ["P", "4a", 0.3652, 0.0895, 0.6772], ["O", "4a", 0.0253, 0.1203, 0.837], ["O", "4a", 0.1094, 0.0323, 0.1719], ["O", "4a", 0.1476, 0.4017, 0.0905], ["O", "4a", 0.171, 0.3312, 0.8008], ["O", "4a", 0.2623, 0.0386, 0.0041], ["O", "4a", 0.2851, 0.2933, 0.6552], ["O", "4a", 0.3576, 0.4392, 0.4027], ["O", "4a", 0.4011, 0.0322, 0.3383], ["O", "4a", 0.4703, 0.1514, 0.6628]], "relaxed_in": "r²SCAN", "starting_structure": "a calculated one from the Alexandria database"}, "ground_state": {"method": "r²SCAN", "program": "our DFT code", "energy_above_hull_meV_per_atom": 12, "magnetic_order": "none"}, "notes_on_the_results": {"notes": ["What a shell has below the lowest energy that is counted, as in the 2s bands of N, O and F, is left out, so its count can be short. That limit may run through a band here, so the marks and centres of P 3p may depend on it.", "The rest of the states lies in shells that aren't named, such as most elements' outer s, or in no orbital, as between the atoms. At the conduction-band bottom it is so large that the named shells are a poor description.", "The remaining notes are on the crystal's structure and ground state.", "The crystal lies 12 meV per atom above another structure of this formula, a measured one (COD 2225399) in space group P2_1/c."]}, "run_times": {"this_property": ["Our DFT code, r²SCAN single point with density of states (26 atoms, 5×5×5 k-mesh, 10×10×10 k-mesh for the density of states): 2.0 min on 16 vCPUs (AMD EPYC)."]}}